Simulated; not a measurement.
{"formula": "Bi2Si2O7", "space_group": "C2/m", "property": "point defect", "of": {"defect": "O vacancy", "site": ["O", "2c", 0, 0, 0.5]}, "method": {"name": "r²SCAN supercell at one k-point, searched from several starting structures in PBEsol, corrected for its size, and set against HSE06's band edges", "program": "VASP 6.6.1, with our DFT code for the band edges and the permittivity, and pydefect 0.10.1 for the correction", "known_error": "Seven anion vacancies' levels were 0.6 eV from measured ones on average; formation energies were 0.5 eV off for Schottky and Frenkel pairs, nearly all in halides, and a like calculation of neutral oxygen vacancies was 0.8 eV off."}, "notes": ["The band edges are HSE06's, by our DFT code, 3.5 eV apart. Aligned by the mean electrostatic potential, HSE06's valence-band top lies 0.52 eV below r²SCAN's, and its conduction-band bottom 0.23 eV above r²SCAN's, whose gap is 2.73 eV with the supercell's settings. These values leave out spin–orbit coupling, which narrows the ground state's gap by 0.46 eV. Unless it is said below, a deep level stays put while those edges move, so its depth changes by that edge's shift.", "Only the nearest neighbours are listed, so longer bonds may be left out.", "The remaining notes are on the crystal's structure and ground state.", "With spin–orbit coupling a gap in r²SCAN is usually too narrow, so it needn't be nearer the real one than the gap without."], "caution": "Some of these results are doubtful; see the notes after them.", "values": {"stable_charges": null, "transition_levels": null, "formation_energy_with_fermi_level_at_valence_band_top_eV": null, "formation_energy_with_fermi_level_in_mid_gap_eV": null}, "structure": {"cell": {"a": 7.093, "b": 9.271, "c": 4.714, "beta": 99.98}, "sites": [["Bi", "4g", 0, 0.306, 0], ["Si", "4i", 0.2185, 0, 0.4285], ["O", "2c", 0, 0, 0.5], ["O", "4i", 0.3692, 0, 0.7355], ["O", "8j", 0.2503, 0.1455, 0.251]], "relaxed_in": "r²SCAN", "starting_structure": "a calculated one, made by putting other elements into a structure from the Materials Project or the Crystallography Open Database and relaxing it with the learned potential PET-OMat"}, "ground_state": {"method": "r²SCAN", "program": "our DFT code", "energy_above_hull_meV_per_atom": 53, "magnetic_order": "none"}, "notes_on_the_results": {"notes": ["Charges from +2 to 0 were calculated, in a supercell of 88 atoms whose images lie 10.8 Å apart. There, at one mean-value k-point, away from Γ, VASP relaxed ten defect structures with PBEsol, and then, with r²SCAN, the best at each charge that the defect held. A relaxation stops, often at its first step in the second functional, once it is predicted to gain under 4 meV more in the first or 8 meV in the second, and that gain is counted. One that runs out of steps may have up to 50 meV left. The size correction (after Kumagai and Oba) uses a static permittivity of 11 to 26 by axis. Of two sites it is on the one that is lowest at a charge of +2, by 1.58 eV in PBEsol. Its other charges were started only there, and on another site its levels may differ.", "The defect's levels aren't settled, since at a charge of +1 the whole cell rearranged. Started from the same rearrangement, the perfect supercell gains nothing that matters in PBEsol, so the rearrangement is the defect's own, and reaches too far for this cell.", "The study goes on without counting those runs of the defect, so none of the numbers below is settled. As the Fermi level rises through the gap, the defect's charge goes from +2 to 0. (+2/0) lies 2.73 eV above the valence-band top and 0.76 eV below the conduction-band bottom. It takes more than one electron at once (negative U), and there the charge +1 lies 0.29 eV higher with its electron self-trapped (and its self-interaction taken out).", "At a charge of +2, one Si atom nearby moves 1.2 Å away from the site, and then has 4 O at 1.61 to 1.72 Å, while one other Si atom moves 1.2 Å away from the site. At a charge of 0, its 2 nearest Si (at first 1.64 Å away) move about 0.35 Å inwards.", "Formation energy, not settled: 1.67 eV with the Fermi level in mid-gap (−1.81 eV at the valence-band top and 3.64 eV at the conduction-band bottom), under the conditions of growth that favour the defect most, with a chemical potential, counted from the element at 0 K, of −2.37 eV for O, in equilibrium with elemental Bi, solid SiO₂ from the Materials Project and solid Bi₄Si₃O₁₂ from the Materials Project. Under the conditions that favour it least, it costs 1.27 eV more. Where the energy is below zero, the defect would form until it had moved the Fermi level. These energies put the crystal 53 meV per atom above its competing phases of other formulas, so it is taken as level with them, which narrows the chemical potentials' range or fixes them.", "At a charge of +1 the defect can capture a hole from the valence-band top, which frees 3.02 eV. Its luminescence isn't settled, since its levels aren't, so these numbers are only for information. The atoms then move, by 5.3 amu^½ Å in mass-weighted distance, and give 1.26 eV to phonons, so the emission peaks at 1.75 eV. Of that relaxation, 0.35 eV is the correction for the cell's size, mostly for the ions' polarisation beyond it. The motion and its forces are only those within the cell. By the forces that set off that motion, the phonons' mean energy is 48 meV, and so the Huang–Rhys factor is 26. That makes the band 0.58 eV wide at half its height in the cold, and 0.68 eV at 300 K. The two states' parabolas cross 0.61 eV up, which is the classical barrier to capture without light. Any error in HSE06's gap passes into these energies. This capture is at the level (+2/+1), 3.02 eV above the valence-band top and 0.46 eV below the conduction-band bottom. That isn't among the levels above, since the state at a charge of +1 misses being stable by 0.29 eV where it comes nearest. In that state the electron traps itself. 65% of its orbital is on one Bi. The Bi's 6 bonds to O, of 2.29 to 2.47 Å, change by between −0.03 and +0.38 Å. The Bi moves 0.27 Å relative to those neighbours.", "At a charge of +1 and 0 at least one starting structure didn't settle, or rearranged the whole cell, and is left out. It didn't settle on every site, so a lower one may have been missed. No run was made at a negative charge, since the search stops where PBEsol shows no level of the defect's own for more electrons, so such a state isn't ruled out.", "These further numbers aren't settled. Another state at a charge of +1 isn't counted, since the whole cell rearranged. If it is counted, then by r²SCAN's own states, at +2, +1 and 0, without the trapped one, (+2/+1) lies 1.02 eV below the conduction-band bottom, and (+1/0) lies 0.49 eV below the conduction-band bottom.", "The remaining notes are on the crystal's structure and ground state.", "Without spin–orbit coupling, a wide gap in r²SCAN of an oxide of Bi is typically within about 10% of the measured edge of absorption."]}, "run_times": {"this_property": ["Our DFT code, r²SCAN single point (11 atoms, 75 k-points): 6 s on 4 vCPUs (Intel Xeon 6975P-C).", "Our DFT code, HSE06 single point with band energies (11 atoms, 75 k-points, bands at 2 k-points): 27 s on 16 vCPUs (AMD EPYC).", "Our DFT code, r²SCAN single point with band energies (11 atoms, 128 k-points, bands at 4 k-points): 7 s on 4 vCPUs (Intel Xeon 6975P-C).", "Our DFT code, r²SCAN DFPT Γ-point phonons, permittivity and Born charges with their ground state (11 atoms, 96 k-points, further k-points of its own for the field's response): 25 s on 16 vCPUs (AMD EPYC).", "pydefect, finite-size charge corrections, 15 runs: 2 to 4 s each on 4 vCPUs, summing to 40 s.", "Its runs, timed or not, include those on the perfect crystal, and any on an element, but not those behind its hull of competing phases."]}}